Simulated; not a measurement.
{"material": "amorphous SiO₂/largely crystalline HfO₂ with an oxide layer of 50% Cs and 50% Nb", "family": "dipole layers between amorphous silica and largely crystalline hafnia", "design": {"dopant": "Cs", "codopant": "Nb", "share": 50}, "added_cations_1e14_per_cm2": {"Cs": 3.63, "Nb": 3.63}, "method": "Learned potentials made this structure. NEP89 quenched the two films, and PET-MAD relaxed them, and then, with every mass set to 25 u, melted the middle of the stack at 5000 K, held it at 3200 K for 4.5 ps, cooled it to 1400 K in 9 ps and then to 100 K, and relaxed it. r²SCAN at 500 eV (PAW, Γ point, dipole correction) then relaxed it for up to 12 steps, towards 0.12 eV/Å. Atoms tagged 0 stayed where the potentials put them, and those tagged 2 moved as one body. The undoped stacks' and crystalline oxides' values were calculated beforehand in the DFT code, with the same PAW files. A threshold shift is the vacuum step of a blank, which is the same stack with a layer of HfO₂, less this stack's.", "check_against_measurements": "This method missed its check: for six elements, differences between mean shifts were 0.32 V off, where 0.25 was allowed and predicting no change gives 0.44. That supports a large change's direction, and not its size. The other quantities are unchecked. No measured shift was compared for Cs. No measured shift was compared for Nb.", "limits": "There is no silicon channel, gate metal or fixed charge, and the layer was put at the interface by hand. The potentials have no explicit long-range electrostatics. PET-MAD's energies favour large dipoles more than r²SCAN's do, so it probably exaggerates differences between layers. The slab's free faces can set its gap. The melt's height is fixed by an assumed volume for each oxide, which the added thickness mostly repeats.", "note": "This is one small glass. Its step scatters from glass to glass by 0.6 to 1.2 V, depending on the layer, so only the mean of many is a prediction. A state's shares are as the DFT code divides it among the atoms, and another division would give other shares.", "zero_of_the_shifts": "The blank only adds HfO₂ to HfO₂, which should shift nothing, yet its vacuum step lies 0.26 ± 0.05 V from that of the stack with no layer, for an unknown cause. So the zero of these shifts is unsure by about that much, and those from the blank were mostly more negative than the measured ones.", "threshold_shift_of_all_cells_V": {"mean": -1.12, "standard_error": 0.103, "cells": 126, "mean_from_the_stack_with_no_layer": -0.86}, "r2SCAN": {"vacuum_step_hafnia_less_silica_eV": -1.146, "slab_gap_eV": 2.911, "highest_filled_state_shares": {"O": 0.94, "Si": 0.06, "Hf": 0.0, "Cs": 0.01, "Nb": 0.0}, "lowest_empty_state_shares": {"O": 0.3, "Si": 0.0, "Hf": 0.06, "Cs": 0.0, "Nb": 0.63}, "threshold_shift_V": 0.139, "largest_force_left_eV_per_angstrom": 0.578, "dopants": {"Cs": {"effective_coordination_number": 6.1, "oxygen_bond_angstrom": 3.146, "share_of_its_oxygens_on_Si": 0.5, "share_of_its_oxygens_on_Hf": 0.41}, "Nb": {"effective_coordination_number": 4.99, "oxygen_bond_angstrom": 1.941, "share_of_its_oxygens_on_Si": 0.1, "share_of_its_oxygens_on_Hf": 0.75}}, "Si_O_Si_bridges": 46, "oxygens_on_one_Si": 4, "O_O_bonds": 0}, "structure_from_the_learned_potentials": {"cell_angstrom": [10.5, 10.5, 30.0], "elements": "O Si O Si O O O O O O Si O Si O O O O Si O Si O O O Si O O Si O O O O Si Si Si O O Si O Si O O O O O O O Si Si Si O Si O Si Si O Si O O O O Si O Si Si O O O O O O Si O O Hf O O Hf Hf Hf Hf O Hf O O Hf O Hf Hf Hf Hf O Hf O O O Hf O O Hf Hf O O O O O O O O O O O Hf Hf O O O O O Hf O Hf Hf O Hf Hf O O O Hf O O O O O O O Hf O O O O O O O O O O Cs O Cs O Cs O Cs Nb O O Nb O O Nb Nb O O", "tags": "01110011101001001010010001100110000011100011000111010000011110111111101121121222211212222111122112211222212212121121222121121112222112111112121111111111111111111111", "positions_angstrom": [[3.092, 1.121, 7.534], [6.89, 2.422, 13.723], [5.3, 5.948, 9.839], [5.788, 9.006, 10.809], [2.183, 6.984, 5.742], [3.866, 6.94, 7.783], [1.597, 2.341, 9.376], [9.598, 8.692, 8.967], [4.512, 1.214, 10.329], [9.058, 6.115, 8.452], [3.376, 0.113, 10.726], [5.565, 9.463, 7.375], [1.804, 0.98, 8.499], [0.102, 6.893, 10.56], [3.583, 2.873, 5.72], [0.832, 9.074, 6.381], [9.563, 1.954, 10.037], [8.568, 6.41, 6.941], [2.163, 10.398, 9.67], [7.041, 9.083, 7.937], [3.903, 4.361, 8.017], [6.335, 10.303, 11.635], [1.005, 6.893, 8.054], [4.42, 4.039, 6.502], [9.868, 6.897, 6.052], [5.997, 7.693, 11.721], [5.933, 1.306, 11.1], [9.535, 0.22, 5.373], [8.294, 2.97, 8.002], [2.851, 0.676, 12.169], [4.166, 9.188, 10.738], [8.001, 0.454, 5.906], [0.483, 0.132, 6.108], [3.167, 1.306, 5.929], [6.786, 10.088, 5.168], [8.024, 4.979, 6.319], [2.885, 5.022, 11.635], [6.673, 5.339, 12.19], [8.041, 4.525, 12.019], [7.524, 7.674, 7.183], [7.779, 2.079, 5.727], [0.487, 0.898, 7.554], [6.716, 8.896, 9.516], [9.332, 5.458, 12.339], [7.997, 10.326, 7.435], [5.934, 3.531, 6.709], [3.774, 6.914, 6.139], [8.201, 2.695, 9.57], [2.244, 2.145, 12.629], [7.538, 1.043, 14.238], [7.532, 3.424, 6.651], [4.164, 5.811, 12.257], [3.947, 5.738, 8.89], [5.308, 9.598, 5.778], [4.627, 8.132, 5.427], [0.841, 7.464, 6.53], [4.285, 0.281, 5.361], [6.979, 1.725, 9.963], [5.899, 2.217, 12.428], [0.764, 2.139, 11.932], [0.446, 2.688, 10.436], [4.343, 5.45, 5.675], [10.163, 7.24, 9.004], [5.526, 6.165, 11.438], [0.261, 4.275, 10.455], [1.517, 5.553, 12.346], [3.02, 3.424, 11.93], [2.833, 5.469, 10.065], [8.087, 3.37, 13.138], [1.712, 0.873, 5.296], [0.172, 5.564, 11.423], [6.269, 4.713, 17.295], [3.746, 3.111, 22.825], [6.547, 8.31, 19.315], [0.21, 6.453, 19.09], [8.946, 8.358, 24.78], [1.4, 8.219, 19.355], [10.243, 3.106, 24.408], [2.332, 8.359, 23.307], [4.995, 3.107, 24.41], [6.467, 10.107, 23.018], [6.734, 1.34, 19.449], [5.13, 8.398, 20.817], [8.995, 6.606, 22.822], [9.334, 10.047, 20.653], [8.946, 1.36, 24.78], [10.243, 6.606, 24.408], [10.244, 10.106, 24.409], [7.58, 1.357, 23.304], [8.4, 0.868, 16.043], [1.615, 1.43, 17.397], [4.025, 3.063, 20.704], [5.132, 4.755, 20.896], [8.995, 10.106, 22.823], [3.697, 8.36, 24.783], [6.585, 4.861, 19.405], [2.646, 6.3, 19.23], [3.697, 4.864, 24.784], [2.331, 4.86, 23.308], [4.028, 6.572, 20.693], [5.234, 1.398, 20.96], [0.887, 4.857, 24.83], [3.697, 1.36, 24.783], [8.946, 4.859, 24.781], [1.218, 6.609, 23.019], [2.572, 4.845, 21.23], [8.997, 3.107, 22.822], [6.14, 8.356, 24.828], [1.162, 4.275, 16.538], [6.468, 3.106, 23.019], [10.374, 1.364, 20.818], [4.994, 10.106, 24.409], [1.402, 1.383, 19.41], [7.841, 8.306, 21.112], [6.139, 1.357, 24.831], [5.418, 10.224, 19.093], [1.217, 3.107, 23.021], [1.218, 10.109, 23.02], [7.581, 4.857, 23.305], [7.901, 1.359, 21.155], [2.33, 1.358, 23.308], [9.188, 6.626, 20.666], [7.895, 6.605, 19.083], [7.58, 8.358, 23.305], [4.106, 10.202, 20.777], [2.976, 10.461, 19.146], [2.513, 8.458, 17.615], [3.746, 10.108, 22.824], [4.994, 6.606, 24.408], [6.467, 6.607, 23.018], [3.746, 6.61, 22.824], [7.894, 3.121, 19.239], [7.946, 10.093, 19.186], [0.888, 8.357, 24.832], [2.604, 3.263, 19.3], [2.626, 1.378, 21.175], [9.253, 3.101, 20.709], [5.52, 8.39, 17.438], [7.87, 4.894, 21.122], [0.888, 1.356, 24.832], [5.416, 6.539, 19.237], [6.139, 4.856, 24.83], [4.155, 0.026, 16.109], [2.61, 8.353, 21.01], [0.185, 3.269, 19.171], [6.16, 3.122, 14.965], [8.61, 9.563, 16.02], [9.088, 5.804, 16.36], [0.391, 10.025, 19.193], [3.485, 6.077, 16.172], [2.137, 2.3, 14.206], [9.665, 9.758, 11.546], [5.352, 2.965, 18.968], [6.164, 8.876, 14.561], [4.055, 9.593, 17.585], [10.446, 4.883, 21.045], [3.8, 3.129, 16.52], [1.338, 2.581, 16.008], [8.024, 4.014, 10.492], [6.816, 1.505, 17.25], [1.323, 4.815, 19.682], [5.542, 3.06, 16.844], [10.372, 8.268, 20.862], [10.032, 2.043, 15.75]]}, "structure_after_r2SCAN": {"cell_angstrom": [10.5, 10.5, 30.0], "elements": "O Si O Si O O O O O O Si O Si O O O O Si O Si O O O Si O O Si O O O O Si Si Si O O Si O Si O O O O O O O Si Si Si O Si O Si Si O Si O O O O Si O Si Si O O O O O O Si O O Hf O O Hf Hf Hf Hf O Hf O O Hf O Hf Hf Hf Hf O Hf O O O Hf O O Hf Hf O O O O O O O O O O O Hf Hf O O O O O Hf O Hf Hf O Hf Hf O O O Hf O O O O O O O Hf O O O O O O O O O O Cs O Cs O Cs O Cs Nb O O Nb O O Nb Nb O O", "tags": "01110011101001001010010001100110000011100011000111010000011110111111101121121222211212222111122112211222212212121121222121121112222112111112121111111111111111111111", "positions_angstrom": [[3.092, 1.121, 7.534], [7.095, 2.199, 13.549], [5.306, 5.892, 9.832], [5.766, 8.941, 10.779], [2.183, 6.984, 5.742], [3.866, 6.94, 7.783], [1.629, 2.339, 9.381], [9.616, 8.693, 8.968], [4.539, 1.156, 10.256], [9.058, 6.115, 8.452], [3.392, 0.079, 10.686], [5.565, 9.463, 7.375], [1.804, 0.98, 8.499], [0.129, 6.882, 10.546], [3.583, 2.873, 5.72], [0.832, 9.074, 6.381], [9.601, 1.908, 10.015], [8.568, 6.41, 6.941], [2.157, 10.379, 9.649], [7.041, 9.083, 7.937], [3.903, 4.361, 8.017], [6.315, 10.227, 11.599], [1.005, 6.893, 8.054], [4.42, 4.039, 6.502], [9.868, 6.897, 6.052], [5.97, 7.635, 11.692], [5.989, 1.209, 10.976], [9.535, 0.22, 5.373], [8.294, 2.97, 8.002], [2.886, 0.66, 12.126], [4.148, 9.134, 10.683], [8.001, 0.454, 5.906], [0.483, 0.132, 6.108], [3.167, 1.306, 5.929], [6.786, 10.088, 5.168], [8.024, 4.979, 6.319], [2.881, 4.998, 11.616], [6.676, 5.29, 12.188], [8.048, 4.476, 12.013], [7.524, 7.674, 7.183], [7.779, 2.079, 5.727], [0.487, 0.898, 7.554], [6.711, 8.832, 9.499], [9.314, 5.465, 12.28], [7.997, 10.326, 7.435], [5.934, 3.531, 6.709], [3.774, 6.914, 6.139], [8.219, 2.608, 9.549], [2.278, 2.115, 12.614], [7.969, 0.878, 13.871], [7.532, 3.424, 6.651], [4.165, 5.764, 12.258], [3.947, 5.738, 8.89], [5.308, 9.598, 5.778], [4.627, 8.132, 5.427], [0.841, 7.464, 6.53], [4.285, 0.281, 5.361], [7.035, 1.555, 9.816], [6.102, 2.175, 12.245], [0.789, 2.132, 11.929], [0.463, 2.668, 10.432], [4.343, 5.45, 5.675], [10.168, 7.238, 9.003], [5.525, 6.103, 11.432], [0.248, 4.253, 10.432], [1.505, 5.513, 12.333], [3.042, 3.405, 11.914], [2.825, 5.481, 10.058], [8.161, 3.382, 13.184], [1.712, 0.873, 5.296], [0.17, 5.543, 11.392], [6.451, 3.87, 17.092], [4.021, 2.238, 22.529], [6.772, 7.474, 19.06], [0.462, 5.731, 18.783], [9.222, 7.485, 24.484], [1.675, 7.423, 19.092], [10.519, 2.233, 24.112], [2.608, 7.486, 23.011], [5.271, 2.234, 24.113], [6.742, 9.234, 22.721], [6.966, 0.471, 19.154], [5.395, 7.557, 20.555], [9.271, 5.733, 22.526], [9.55, 9.181, 20.367], [9.222, 0.487, 24.483], [10.519, 5.733, 24.111], [10.52, 9.233, 24.112], [7.856, 0.484, 23.008], [8.788, 0.616, 15.693], [1.877, 0.632, 17.11], [4.27, 2.208, 20.429], [5.417, 3.882, 20.584], [9.271, 9.233, 22.526], [3.973, 7.487, 24.487], [6.884, 4.058, 19.142], [2.904, 5.497, 18.941], [3.972, 3.99, 24.488], [2.606, 3.987, 23.012], [4.27, 5.695, 20.414], [5.49, 0.526, 20.685], [1.163, 3.984, 24.534], [3.972, 0.487, 24.486], [9.222, 3.986, 24.484], [1.494, 5.736, 22.723], [2.85, 3.978, 20.882], [9.272, 2.234, 22.525], [6.416, 7.483, 24.532], [1.608, 3.77, 17.089], [6.744, 2.233, 22.723], [10.626, 0.462, 20.614], [5.27, 9.233, 24.113], [1.603, 0.488, 19.187], [8.107, 7.449, 20.812], [6.415, 0.484, 24.534], [5.601, 9.381, 18.782], [1.493, 2.234, 22.724], [1.494, 9.236, 22.724], [7.857, 3.984, 23.008], [8.15, 0.472, 20.842], [2.606, 0.485, 23.012], [9.496, 5.783, 20.359], [8.153, 5.774, 18.79], [7.856, 7.484, 23.008], [4.348, 9.337, 20.5], [3.115, 9.436, 18.903], [2.7, 7.596, 17.229], [4.021, 9.235, 22.528], [5.27, 5.733, 24.112], [6.742, 5.734, 22.721], [4.022, 5.737, 22.528], [8.099, 2.26, 18.973], [8.137, 9.212, 18.886], [1.164, 7.484, 24.536], [2.843, 2.342, 19.033], [2.885, 0.488, 20.877], [9.512, 2.229, 20.405], [5.742, 7.57, 17.12], [8.17, 4.05, 20.83], [1.164, 0.483, 24.536], [5.666, 5.709, 18.967], [6.415, 3.983, 24.534], [4.37, -0.703, 15.909], [2.881, 7.475, 20.758], [0.411, 2.262, 18.896], [6.195, 2.542, 14.809], [9.191, 9.356, 15.533], [9.775, 6.136, 16.106], [0.554, 9.177, 18.87], [4.007, 5.344, 15.806], [2.202, 2.259, 14.193], [9.678, 9.731, 11.591], [5.534, 2.034, 18.681], [6.581, 8.584, 14.476], [4.24, 8.731, 17.297], [10.716, 4.024, 20.583], [3.888, 2.389, 16.365], [1.744, 2.157, 16.151], [7.993, 3.891, 10.512], [7.086, 0.779, 16.901], [1.605, 3.955, 19.209], [5.675, 2.252, 16.67], [10.655, 7.447, 20.615], [10.406, 1.856, 15.745]]}, "run_times": ["melt and quench of 2 cells with the learned potential PET-MAD, 64 runs (164 atoms): 2,175 to 7,073 s each on 4 vCPUs (AMD EPYC, Intel Xeon).", "r²SCAN relaxation, 127 runs (164 atoms): 113 to 1,420 s each on 16 vCPUs (AMD EPYC, Intel Xeon).", "HSE06 single point, 4 runs (164 atoms): 481 to 994 s each on 16 vCPUs (AMD EPYC, Intel Xeon)."]}